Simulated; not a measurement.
{"formula": "K2NiF6", "space_group": "Fm-3m", "property": "electronic permittivity and Born charges", "method": {"name": "HSE06 perturbation theory, with the ions held, on the structure from r²SCAN+U (U = 2.4 eV on Ni)", "program": "dft", "known_error": "In our tests of HSE06 on 19 crystals without moments, the electronic permittivity was typically 2% from the measured one, and at worst 35% too low."}, "notes": ["The indices and the reflectance, at normal incidence, hold well below the gap and above the vibrations, and the polarisability is by Clausius and Mossotti's relation.", "Tensors have x along a and y in the plane of a and b, and a Born tensor is that of the atom at its site's listed position, with a row for each direction of the field.", "The structure's stability wasn't tested in HSE06.", "The remaining notes are on the crystal's structure and ground state.", "In a compound of low-spin Fe, Co or Ni without moments, the gap in r²SCAN+U can be too wide as well as too narrow."], "structure": {"cell": {"a": 8.041}, "sites": [["K", "8c", 0.25, 0.25, 0.25], ["Ni", "4a", 0, 0, 0], ["F", "24e", 0.221, 0, 0]], "relaxed_in": "r²SCAN+U (U = 2.4 eV on Ni)", "starting_structure": "a calculated one from the Materials Project"}, "values": {"electronic_permittivity": 2.25, "refractive_index": 1.5, "principal_refractive_indices": [1.498, 1.498, 1.498], "birefringence": 0.0, "reflectance_below_the_gap": 0.04, "electronic_polarisability_Å3_per_formula_unit": 9.1, "electronic_permittivity_tensor": [[2.25, 0, 0], [0, 2.25, 0], [0, 0, 2.25]], "born_charges_e": [{"site": "K", "mean": 1.18}, {"site": "Ni", "mean": 2.25}, {"site": "F", "mean": -0.77, "tensor": [[-1.31, 0, 0], [0, -0.5, 0], [0, 0, -0.5]]}]}, "ground_state": {"method": "r²SCAN+U", "program": "dft", "energy_above_hull_meV_per_atom": 0, "magnetic_order": "none"}, "run_times": {"this_property": ["HSE06 single point (9 atoms, 3×3×3 k-mesh): 7 s on 16 vCPUs (AMD EPYC).", "HSE06 DFPT permittivity and Born charges with their ground state (9 atoms, 3×3×3 k-mesh, further k-points of its own for the field's response): 19 s on 16 vCPUs (AMD EPYC).", "Together these used 6.9 vCPU-minutes."]}}